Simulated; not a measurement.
{"formula": "BaAuTeF", "space_group": "P4/nmm", "property": "dielectric response", "method": {"name": "r²SCAN perturbation theory for the field, and r²SCAN+rVV10 finite displacements for the vibrations, at 0 K", "program": "dft", "known_error": "In our tests against measurements, in r²SCAN, electronic permittivities over 5, in transition metals' compounds, were typically 16% too high (12 crystals)."}, "notes": ["In our tests on crystals that have gaps under 1.5 eV and no Pb or Bi, the electronic permittivity was up to 40% off.", "The indices and the reflectance, at normal incidence, hold well below the gap and above the vibrations, and the polarisability is by Clausius and Mossotti's relation. A single permittivity is a mean over directions, and the single index and the reflectance follow from the mean electronic permittivity. The principal indices are listed lowest first, and the birefringence is their spread.", "Tensors have x along a and y in the plane of a and b, and a Born tensor is that of the atom at its site's listed position, with a row for each direction of the field.", "The listed frequencies are harmonic, at Γ and transverse, with each degenerate set given once, and a negative one is imaginary. Stability away from Γ wasn't calculated.", "The values leave out spin–orbit coupling.", "The remaining notes are on the crystal's structure and ground state.", "Without spin–orbit coupling, a narrow gap in r²SCAN+rVV10 of a compound of Sb, Te, Hg or Tl can be too wide as well as too narrow."], "caution": "Some of these results are doubtful; see the notes after them.", "values": {"static_permittivity": null, "electronic_permittivity": 7.4, "ionic_permittivity": null, "refractive_index": 2.72, "principal_refractive_indices": [2.274, 2.919, 2.919], "birefringence": 0.644, "reflectance_below_the_gap": 0.214, "electronic_polarisability_Å3_per_formula_unit": 15.5, "static_permittivity_tensor": null, "electronic_permittivity_tensor": [[8.52, 0, 0], [0, 8.52, 0], [0, 0, 5.17]], "born_charges_e": [{"site": "Ba", "mean": 3.14, "tensor": [[2.91, 0, 0], [0, 2.91, 0], [0, 0, 3.6]]}, {"site": "Au", "mean": 1.37, "tensor": [[1.77, 0, 0], [0, 1.77, 0], [0, 0, 0.56]]}, {"site": "Te", "mean": -2.5, "tensor": [[-2.99, 0, 0], [0, -2.99, 0], [0, 0, -1.51]]}, {"site": "F", "mean": -2.01, "tensor": [[-1.69, 0, 0], [0, -1.69, 0], [0, 0, -2.65]]}], "infrared_active_frequencies_cm-1": [11, 56, 77, 93, 198, 237], "permittivity_that_each_adds": null, "other_optical_frequencies_cm-1": [-37, 25, 86, 110, 120, 131, 203, 227], "highest_polar_longitudinal_frequency_cm-1": 315}, "structure": {"origin_choice": 2, "cell": {"a": 4.563, "c": 9.161}, "sites": [["Ba", "2c", 0.25, 0.25, 0.3486], ["Au", "2a", 0.75, 0.25, 0], ["Te", "2c", 0.25, 0.25, 0.8128], ["F", "2b", 0.75, 0.25, 0.5]], "relaxed_in": "r²SCAN+rVV10", "starting_structure": "a calculated one from the Alexandria database"}, "ground_state": {"method": "r²SCAN+rVV10", "program": "dft", "energy_above_hull_meV_per_atom": 56, "magnetic_order": "none"}, "notes_on_the_results": {"notes": ["The least direct gap is only 0.88 eV in r²SCAN+rVV10, whose gaps are usually too narrow, so the electronic permittivity and the figures that grow with it may be too large. In our tests r²SCAN's ε∞ was 7% above measurement in GaAs, but 29% in Cu₂O, whose band edge has d states.", "The static permittivity is too unsure to count as a result. A vibration at Γ is imaginary, at 37i cm⁻¹, so in r²SCAN+rVV10 the crystal would distort, unless zero-point motion or heat holds it. The ions' response holds only at a minimum. Moving the atoms along the vibration at 37i cm⁻¹ would lower the space group to C2/m or P2_1/m, or further, depending on how its components are combined. As calculated, the static permittivity would be 135 in the plane of a and b and 17.6 along c, with a mean of 95.8.", "The lowest optical vibration's kinetic energy is 73% Au and 24% Te, and the highest one's 90% F.", "The structure's symmetry forbids piezoelectricity."]}, "run_times": {"this_property": ["r²SCAN+rVV10 finite-difference Γ-point phonons with their ground state, 2 runs (8 atoms): 40 s (128 k-points) and 2.6 min (486 k-points) on 16 vCPUs (Intel Xeon).", "r²SCAN DFPT permittivity and Born charges with their ground state (8 atoms, 128 k-points, 432-point k-mesh for the density and further k-points of its own for the field's response): 40 s on 16 vCPUs (AMD EPYC).", "Together these used 62 vCPU-minutes."]}}